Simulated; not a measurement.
{"formula": "RbPdAlF6", "space_group": "Pnma", "property": "Bader charges", "method": {"name": "r²SCAN, with Bader's analysis of the density", "program": "our DFT code", "known_error": "In our tests on over 100 crystals, our DFT code's and VASP's mean charges of an element differed by 0.01 e in the median, and by about 0.3 e at most, in perchlorates, where our DFT code's match a calculation with all the electrons."}, "notes": ["Sites are numbered by element in the order of the structure's list, and are given only where an element's atoms differ by 0.05 e or more.", "A Bader charge is not an oxidation state: in a salt it's usually smaller, and in an alloy it also counts how the atoms share the space.", "Our own script averages the atoms' charges, and gives any maximum of the density on a bond between two like atoms of a non-metal or metalloid to those atoms.", "The remaining notes are on the crystal's structure and ground state.", "r²SCAN can choose the wrong magnetic order, or give one to a crystal that really has none."], "caution": "The crystal's structure or ground state is in some doubt; see the notes after the results.", "values": {"mean_charges_e": {"Rb": 0.94, "Pd": 1.34, "Al": 2.64, "F": -0.82}, "charges_of_unlike_sites_e": {"F1": -0.9, "F2": -0.71, "F3": -0.83, "F4": -0.82}, "mean_basin_volumes_Å3": {"Rb": 27.4, "Pd": 14.6, "Al": 3.0, "F": 14.1}}, "structure": {"cell": {"a": 7.265, "b": 7.116, "c": 10.059}, "sites": [["Rb", "4c", 0.03, 0.25, 0.369], ["Pd", "4c", 0.2121, 0.25, 0.7354], ["Al", "4a", 0, 0, 0], ["F", "4c", 0.0365, 0.25, 0.0126], ["F", "4c", 0.4509, 0.25, 0.8595], ["F", "8d", 0.1252, 0.5047, 0.8459], ["F", "8d", 0.2126, 0.5346, 0.0893]], "relaxed_in": "r²SCAN", "starting_structure": "a calculated one from the Materials Project"}, "ground_state": {"method": "r²SCAN", "program": "our DFT code", "energy_above_hull_meV_per_atom": 0, "magnetic_order": "antiferromagnetic"}, "notes_on_the_results": {"notes": ["The remaining notes are on the crystal's structure and ground state.", "Without a U, the gap in r²SCAN of a compound with moments on an open d shell can be several times too narrow."]}, "run_times": {"this_property": ["Our DFT code, r²SCAN single point with Bader charges (36 atoms, 90 k-points, spin-polarised): 82 s on 16 vCPUs (AMD EPYC)."]}}